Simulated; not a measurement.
{"formula": "ZrPtGe", "space_group": "F-43m", "property": "Pockels effect", "method": {"name": "r²SCAN perturbation theory for χ⁽²⁾, the Raman tensors, the Born charges and the vibrations at Γ, in a clamped cell at 0 K and at low optical frequency", "program": "The DFT code, with our own scripts for combining those by Veithen, Gonze and Ghosez's formula", "known_error": "In our tests on three crystals whose gaps in r²SCAN are under 1.5 eV, CdSe's r was 0.9 times the measured one, GaAs's 1.4 times, and CuCl's had the wrong sign."}, "notes": ["r is in Voigt's notation, with x, y and z along a, b and c. Symmetry gives the entries that aren't listed, and all change sign in the inverted crystal.", "Each largest value is over all polarisations of the light and directions of the field. The field's sense, which isn't given, is the one that makes r positive, and its parts' signs follow that.", "A field E changes the refractive index n by −n³rE/2.", "A direction in square brackets is a lattice vector's.", "The values leave out spin–orbit coupling.", "The remaining notes are on the crystal's structure and ground state.", "In an intermetallic compound, boride, carbide or silicide of a transition metal, the gap in r²SCAN can be too wide as well as too narrow.", "With spin–orbit coupling a gap in r²SCAN is usually too narrow, so it needn't be nearer the real one than the gap without."], "values": {"largest_r_pm_per_V": 1.24, "largest_n3r_pm_per_V": 77.9, "largest_n3r_over_the_permittivity_along_the_field_pm_per_V": 4.0, "of_the_largest_r": {"light_polarised": "along [111]", "field": "along [111]", "electrons_part_pm_per_V": 2.03, "ions_part_pm_per_V": -0.8, "clamped_permittivity_along_the_field": 19.5, "vibrations_that_give_most": [{"frequency_cm-1": 211, "part_pm_per_V": -0.64, "kinetic_energy": "75% on Zr and 17% on Pt"}, {"frequency_cm-1": 174, "part_pm_per_V": -0.15, "kinetic_energy": "71% on Ge and 29% on Pt"}]}, "r_pm_per_V": {"r41": 1.07}, "electrons_parts_pm_per_V": {"r41": 1.76}, "ions_parts_pm_per_V": {"r41": -0.69}, "refractive_index": 3.98}, "structure": {"cell": {"a": 6.17}, "sites": [["Zr", "4a", 0, 0, 0], ["Pt", "4c", 0.25, 0.25, 0.25], ["Ge", "4b", 0.5, 0.5, 0.5]], "relaxed_in": "r²SCAN", "starting_structure": "a calculated one from the Alexandria database"}, "ground_state": {"method": "r²SCAN", "program": "dft", "energy_above_hull_meV_per_atom": 0, "magnetic_order": "none"}, "notes_on_the_results": {"notes": ["The electrons' response keeps r²SCAN's own gap, which is about 1.4 eV on its k-mesh, though a mesh can miss the band edges. The cell is clamped, as above its acoustic resonances, so the part that a piezoelectric strain adds is left out.", "The product n³r is largest for about the same light and field as r.", "The ratio of n³r to the clamped permittivity along the field is largest for about the same light and field as r."]}, "run_times": {"this_property": ["r²SCAN DFPT Raman tensors and χ⁽²⁾ with their ground state (3 atoms, 6×6×6 k-mesh, 9×9×9 k-mesh for the density and further k-points of its own for the field's response): 19 s on 16 vCPUs (Intel Xeon).", "r²SCAN DFPT Γ-point phonons, permittivity and Born charges with their ground state (3 atoms, 6×6×6 k-mesh, further k-points of its own for the field's response): 23 s on 4 vCPUs (Intel Xeon).", "Together these used 6.6 vCPU-minutes."]}}